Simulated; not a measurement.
{"formula": "Sb3SeBr7", "space_group": "P3m1", "property": "spin–orbit splittings at the band edges", "method": {"name": "r²SCAN with spin–orbit coupling", "program": "dft", "known_error": "In our tests on 11 semiconductors with no atom heavier than tellurium, r²SCAN's split-off energies were typically 5% under the measured ones (in Carrier and Wei, arXiv:cond-mat/0403409), while its gaps are usually too narrow, and its spin splittings have had only one test against measurement (Sakano et al., arXiv:1205.3005)."}, "notes": ["The bands, and so the gap, were made self-consistent with spin–orbit coupling, with no atom moved.", "Coordinates of k are in the reciprocal axes of the conventional cell.", "The remaining notes are on the crystal's structure and ground state.", "The gap of a halide in r²SCAN+rVV10 is typically 25 to 35% too narrow, by our tests.", "With spin–orbit coupling a gap in r²SCAN+rVV10 is usually too narrow, so it needn't be nearer the real one than the gap without."], "caution": "The crystal's structure or ground state is in some doubt; see the notes after the results.", "values": {"r²SCAN_gap_without_the_coupling_eV": 1.96, "r²SCAN_gap_with_the_coupling_eV": 1.83, "valence_top_at": "K", "conduction_bottom_at": "near k = (0.02, 0, 0.5)", "valence_spin_splitting_meV": 41, "conduction_spin_splitting_meV": 10, "conduction_spin_splitting_coefficient_α_eV_Å": 0.27}, "structure": {"cell": {"a": 8.016, "c": 6.372}, "sites": [["Sb", "3d", 0.1624, 0.8376, 0], ["Se", "1a", 0, 0, 0.2471], ["Br", "1b", "1/3", "2/3", 0.7103], ["Br", "3d", 0.5026, 0.4974, 0.2485], ["Br", "3d", 0.8347, 0.1653, 0.7391]], "relaxed_in": "r²SCAN+rVV10", "starting_structure": "a calculated one, made by putting other elements into a structure from the Materials Project or the Crystallography Open Database and relaxing it with the learned potential PET-OMat"}, "ground_state": {"method": "r²SCAN+rVV10", "program": "dft", "energy_above_hull_meV_per_atom": 32, "magnetic_order": "none"}, "notes_on_the_results": {"notes": ["Without the coupling, neither edge is a threefold level that lies clear of the other bands, so no split-off energy is given.", "Spins at the valence edge: the band's two branches lie 41 meV apart, with their spins along [0 0 1]. The edge is a valley away from the k-points at which time reversal makes them meet, so it has no linear coefficient. Of such points the band comes nearest to the edge at M, 102 meV lower, near which its branches part by 2αk, with α of 0.19 eV Å along [0 1 0], 0.12 roughly along [0 0 1], and next to nothing at right angles to both.", "Spins at the conduction edge: the band's two branches lie 10 meV apart. The edge lies 0.019 Å⁻¹ from A, where time reversal makes them meet, and under 1 meV lower than the band there. Near A they part by 2αk, with a linear coefficient α of 0.27 eV Å across [0 0 1] and next to nothing along it. The spins circle round the point at right angles to k, in Rashba's pattern. Their component along any one axis makes up at most 50% of their squared length, with each direction of k weighted by its splitting squared. Rashba's pattern makes up 100% of the spins' squared length, with the same weights.", "The remaining notes are on the crystal's structure and ground state.", "Another structure of this formula, one from Alexandria in space group Cm, lies 5 meV per atom below the crystal."]}, "run_times": {"this_property": ["r²SCAN single point, 2 runs (11 atoms): 8 s (36 k-points) and 25 s (150 k-points) on 4 vCPUs (Intel Xeon).", "r²SCAN single point with band energies (11 atoms, 36 k-points, bands at 58 k-points): 10 s on 16 vCPUs (Intel Xeon).", "r²SCAN single point with band energies (11 atoms, 36 k-points, bands at 46 k-points): 25 s on 4 vCPUs (Intel Xeon).", "r²SCAN+SOC single point with band energies (11 atoms, 36 k-points, with a search for the band edges over many further k-points): 44 s on 16 vCPUs (Intel Xeon).", "Together these used 18 vCPU-minutes."]}}